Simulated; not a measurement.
{"material": "amorphous Al₈₅W₁₅ oxide", "family": "optical oxide films and glasses", "design": {"base": "Al", "second": "W", "second_percent": 15, "third": null, "third_percent": 0, "fourth": null, "fourth_percent": 0}, "nominal_atomic_percent": {"Al": 31.19, "O": 63.3, "W": 5.5}, "method": "One cell of this glass, which learned potentials quenched from the melt and DFT then relaxed. One cell's values scatter about the glass's. Springs kept the hot anions from pairing. So fast a quench leaves more disorder than a real glass has, and the composition may really crystallise or unmix. VASP then calculated the cells in r²SCAN+rVV10 at one k-point, without spin. A cell counts as relaxed if no force is over 0.15 eV/Å. A learned potential proposes how the ions follow a strain or a field, and directions in which it slides are pinned. That can leave one cell's modulus a fifth too high. The moduli are Voigt's averages, an upper bound. Neighbours are counted within 1.32 times the cation's usual distance to its three nearest anions, and their means are over the cations. The mean bond length averages each kind of bond's median. The formation energy is from the elements' crystals and molecules, whose runs had their own cutoff and k-meshes, with no correction. The electrons' responses are plain r²SCAN's. The spectrum is of independent electrons on a finer mesh, with the empty bands raised by HSE06's shift. Tauc's line is fitted where α is 30,000 to 200,000 per cm, and no gap is given where it ends well below the cells' lowest transitions. The index is at 633 nm, from ε∞ in a finite field, with that spectrum's dispersion.", "check_against_measurements": {"summary": "Against measurements on dense films and bulk glasses of oxides and oxynitrides, this method's mean error, and its root-mean-square error in a change, were: density 1% low and 5% (45 cases); Young's modulus 18% low and 21% (29 cases); index 1% high and 3% (34 cases); dielectric constant κ 3% low and 37% (76 cases); Tauc gap 13% low and 23% (31 cases, and 1 with no value). Over amorphous materials of all sorts, they were 1% high and 2% for 50 bond lengths, and 1% high and 13% for 53 coordination numbers. No formation energy or thermal conductivity was compared.", "properties": {"density": {"bar": "met", "least_change_taken_as_resolved": "12%"}, "Young's modulus": {"bar": "missed, with an error in a change of 21% (23% among films), against a bar of 11% and 64% for predicting no change", "least_change_taken_as_resolved": "26%"}, "refractive index": {"bar": "missed, with an error in a change of 4.1% among films, against a bar of 3.5% and 19% for predicting no change", "least_change_taken_as_resolved": "7%"}, "dielectric constant κ": {"bar": "missed, with an error in a change of 37% (45% among films), against a bar of 15% and 90% for predicting no change", "least_change_taken_as_resolved": "57%"}, "Tauc gap": {"bar": "missed, with an error in a change of 23%, against a bar of 9% and 39% for predicting no change", "least_change_taken_as_resolved": "26%"}, "mean bond length": {"bar": "missed, with an error in a change of 2.7% among films, against a bar of 2% and 22% for predicting no change", "least_change_taken_as_resolved": "4%"}, "mean coordination number": {"bar": "missed, with an error in a change of 13% (15% among films), against a bar of 10% and 69% for predicting no change", "least_change_taken_as_resolved": "17%"}}}, "atoms_in_the_cell": {"Al": 32, "O": 63, "W": 5}, "density_g_per_cm3": 3.928, "youngs_modulus_gpa": 131.731, "mean_coordination": 4.757, "mean_bond_length_angstrom": 1.809, "formation_energy_ev_per_atom": -3.021, "static_dielectric_constant": 9.313, "refractive_index": 1.745, "tauc_gap_ev": 4.276, "bulk_modulus_gpa": 94.655, "shear_modulus_gpa": 51.942, "electronic_dielectric_constant": 2.961, "hse06_gap_between_levels_at_gamma_ev": 3.424, "failures": [], "structure_from_the_learned_potential": {"cubic_cell_side_angstrom": 10.595, "positions_angstrom": {"Al": [[6.653, 3.125, 10.543], [9.718, 2.339, 1.092], [6.326, 9.463, 1.886], [2.818, 5.383, 9.404], [3.667, 8.409, 8.253], [4.307, 7.26, 0.85], [8.787, 3.396, 9.07], [2.907, 6.267, 6.537], [7.474, 7.856, 0.006], [5.992, 5.1, 2.134], [8.604, 5.237, 1.163], [1.72, 7.878, 10.492], [5.735, 4.672, 7.905], [2.831, 6.069, 3.293], [10.374, 5.617, 3.713], [5.114, 10.294, 6.51], [6.202, 7.247, 6.783], [0.444, 10.591, 4.394], [2.629, 9.526, 5.823], [3.994, 8.994, 3.514], [2.54, 0.216, 8.809], [4.96, 1.166, 1.645], [7.355, 7.265, 3.778], [7.98, 0.445, 0.153], [0.915, 4.615, 0.81], [3.717, 2.945, 10.021], [9.862, 9.669, 1.389], [8.573, 6.335, 8.594], [9.086, 2.581, 4.175], [1.281, 8.396, 2.583], [5.032, 5.439, 5.163], [0.402, 4.817, 7.16]], "O": [[2.32, 9.132, 9.341], [7.955, 8.115, 6.354], [8.857, 2.107, 2.561], [9.972, 4.053, 4.36], [2.285, 3.918, 10.321], [2.614, 7.971, 6.777], [6.977, 3.76, 8.92], [3.519, 1.32, 9.575], [4.174, 7.262, 3.148], [3.7, 7.065, 9.567], [1.182, 1.4, 3.583], [5.857, 8.167, 0.638], [3.235, 5.604, 4.961], [8.214, 9.211, 0.868], [10.152, 5.425, 1.95], [4.648, 10.032, 2.277], [9.937, 7.272, 7.791], [3.391, 2.906, 4.208], [9.516, 10.211, 7.47], [7.861, 8.168, 8.894], [7.422, 2.607, 4.931], [5.511, 4.469, 3.723], [1.991, 5.386, 7.751], [4.335, 9.492, 5.164], [3.52, 10.212, 7.425], [5.439, 8.684, 7.571], [9.039, 6.822, 4.338], [6.899, 10.51, 6.475], [5.12, 2.604, 0.486], [8.322, 6.325, 10.378], [6.999, 6.019, 7.785], [7.33, 0.052, 9.145], [6.944, 8.859, 3.359], [4.325, 4.309, 8.949], [10.484, 9.616, 3.009], [9.767, 0.581, 0.542], [0.289, 6.006, 5.794], [9.263, 2.15, 7.864], [0.013, 8.905, 5.446], [1.192, 6.813, 3.408], [1.021, 0.962, 8.397], [7.379, 6.253, 2.337], [5.568, 1.841, 3.183], [7.176, 4.16, 1.219], [1.388, 0.242, 5.946], [9.507, 4.802, 8.133], [0.389, 8.463, 0.901], [2.23, 9.265, 3.93], [9.818, 1.197, 5.215], [0.747, 2.924, 1.573], [6.528, 0.453, 1.118], [4.653, 6.205, 6.963], [9.705, 3.934, 0.021], [1.383, 6.142, 10.362], [4.681, 5.603, 1.142], [0.771, 3.124, 6.687], [5.501, 4.031, 6.202], [2.227, 4.611, 2.445], [6.263, 6.709, 5.072], [5.029, 1.42, 5.902], [8.126, 2.169, 10.386], [3.225, 1.706, 1.773], [2.742, 8.036, 1.349]], "W": [[9.745, 7.517, 5.998], [2.226, 2.66, 2.875], [0.082, 1.493, 6.959], [7.874, 9.707, 7.738], [5.649, 2.644, 4.762]]}}, "structure_relaxed_by_dft": {"cubic_cell_side_angstrom": 10.566, "positions_angstrom": {"Al": [[6.618, 3.109, 10.523], [9.673, 2.336, 1.088], [6.309, 9.422, 1.872], [2.774, 5.333, 9.336], [3.68, 8.362, 8.149], [4.364, 7.198, 0.614], [8.746, 3.381, 9.036], [2.782, 6.261, 6.468], [7.502, 7.832, 0.001], [6.004, 5.101, 2.122], [8.611, 5.208, 1.142], [1.801, 7.843, 10.516], [5.711, 4.634, 7.85], [2.781, 6.019, 3.304], [10.351, 5.604, 3.723], [5.105, 10.342, 6.487], [6.169, 7.24, 6.739], [0.364, 0.028, 4.415], [2.621, 9.526, 5.777], [4.047, 8.89, 3.545], [2.571, 0.188, 8.804], [4.937, 1.148, 1.681], [7.373, 7.241, 3.769], [7.962, 0.446, 0.162], [0.938, 4.595, 0.827], [3.717, 2.929, 9.984], [9.873, 9.657, 1.395], [8.523, 6.317, 8.55], [9.022, 2.588, 4.193], [1.294, 8.395, 2.635], [4.904, 5.6, 5.02], [0.368, 4.766, 7.101]], "O": [[2.403, 9.079, 9.356], [7.951, 8.101, 6.34], [8.829, 2.107, 2.571], [9.952, 4.039, 4.375], [2.269, 3.875, 10.271], [2.528, 7.98, 6.726], [6.929, 3.719, 8.882], [3.571, 1.3, 9.537], [4.195, 7.107, 3.527], [3.721, 7.0, 9.455], [1.142, 1.392, 3.591], [5.872, 8.153, 0.585], [3.059, 5.436, 4.969], [8.226, 9.178, 0.884], [10.14, 5.398, 1.957], [4.634, 9.951, 2.279], [9.916, 7.249, 7.787], [3.387, 2.869, 4.191], [9.497, 10.167, 7.457], [7.85, 8.147, 8.865], [7.371, 2.704, 4.938], [5.441, 4.493, 3.676], [1.927, 5.374, 7.728], [4.347, 9.52, 5.152], [3.508, 10.177, 7.39], [5.48, 8.708, 7.548], [9.046, 6.825, 4.329], [6.895, 10.523, 6.428], [5.086, 2.616, 0.529], [8.33, 6.299, 10.335], [6.911, 6.014, 7.79], [7.31, 0.072, 9.125], [6.9, 8.82, 3.355], [4.296, 4.294, 8.889], [10.438, 9.592, 3.034], [9.751, 0.586, 0.537], [0.305, 5.995, 5.768], [9.217, 2.117, 7.882], [0.053, 8.892, 5.428], [1.173, 6.8, 3.402], [1.04, 0.922, 8.408], [7.396, 6.249, 2.316], [5.537, 1.828, 3.216], [7.173, 4.151, 1.209], [1.375, 0.262, 5.925], [9.43, 4.779, 8.061], [0.521, 8.514, 0.945], [2.277, 9.22, 3.909], [9.739, 1.202, 5.23], [0.737, 2.896, 1.557], [6.503, 0.445, 1.121], [4.548, 6.349, 6.832], [9.683, 3.932, 0.004], [1.413, 6.125, 10.356], [4.712, 5.612, 1.123], [0.763, 3.078, 6.694], [5.393, 4.144, 6.132], [2.224, 4.584, 2.402], [6.345, 6.653, 5.072], [5.009, 1.508, 5.97], [8.101, 2.173, 10.378], [3.189, 1.643, 1.781], [2.88, 7.861, 1.406]], "W": [[9.742, 7.515, 5.997], [2.198, 2.631, 2.871], [0.066, 1.444, 6.985], [7.825, 9.691, 7.709], [5.583, 2.717, 4.768]]}}, "run_times": ["melt and quench on the learned potential PET-MAD-S 1.6 (with VASP's single points, to correct its pressure), 6 runs (100 to 104 atoms): 6,875 to 7,283 s each on 4 vCPUs (AMD EPYC).", "r²SCAN+rVV10 relaxation in VASP, 6 runs (100 to 104 atoms): 207 to 759 s each on 16 vCPUs (AMD EPYC, Intel Xeon).", "r²SCAN response to a field in VASP, 4 runs (100 to 104 atoms): 870 to 2,086 s each on 16 vCPUs (AMD EPYC, Intel Xeon).", "r²SCAN+rVV10 force constants in VASP, 4 runs (100 to 104 atoms): 592 to 766 s each on 16 vCPUs (AMD EPYC).", "r²SCAN+rVV10 elastic constants in VASP, 6 runs (100 to 104 atoms): 664 to 1,507 s each on 16 vCPUs (AMD EPYC, Intel Xeon).", "HSE06 levels in VASP, 4 runs (100 to 104 atoms): 101 to 152 s each on 16 vCPUs (AMD EPYC, Intel Xeon).", "r²SCAN optical spectrum in VASP, 4 runs (100 to 104 atoms): 447 to 815 s each on 16 vCPUs (AMD EPYC)."]}